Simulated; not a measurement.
{"formula": "In7AlAs8", "space_group": "F-43m", "property": "point defect", "of": {"defect": "Mg on In's site", "site": ["In", "24g", 0.0007, 0.25, 0.25]}, "method": {"name": "HSE06 supercell at one k-point, with the atoms held where r²SCAN+rVV10 left them after a search in PBEsol, and corrected for its size", "program": "VASP 6.6.1, with our DFT code for the band gap and the permittivities, and pydefect 0.10.1 for the correction", "known_error": "Only two deep acceptors' levels were checked, which were 0.06 and 0.13 eV deeper than measured."}, "notes": ["Only the nearest neighbours are listed, so longer bonds may be left out.", "A shallow level's depth isn't the hybrid's own, since the model takes its mass and permittivity from the study in r²SCAN."], "caution": "Some of these results are doubtful; see the notes after them.", "structure": {"cell": {"a": 12.055}, "sites": [["In", "4a", 0, 0, 0], ["In", "24g", 0.0007, 0.25, 0.25], ["Al", "4b", 0.5, 0.5, 0.5], ["As", "16e", 0.3804, 0.3804, 0.3804], ["As", "16e", 0.875, 0.875, 0.875]], "relaxed_in": "r²SCAN+rVV10", "starting_structure": "an ordered model of a disordered alloy, made by putting other elements into a structure from the Materials Project or the Crystallography Open Database and relaxing it with the learned potential PET-OMat"}, "values": {"host_band_gap_eV": 0.69, "stable_charges": [0, -1], "transition_levels": [{"charges": "0/-1", "above_valence_band_eV": 0.04, "below_conduction_band_eV": 0.66, "kind": "shallow acceptor"}]}, "ground_state": {"method": "r²SCAN+rVV10", "program": "our DFT code", "energy_above_hull_meV_per_atom": 8, "magnetic_order": "none"}, "notes_on_the_results": {"notes": ["Charges from +1 to −1 were calculated, in a supercell of 64 atoms whose images lie 12.1 Å apart. There, at one mean-value k-point, away from Γ, VASP relaxed seven defect structures with PBEsol, and then, with r²SCAN+rVV10, the best at each charge that the defect held. A relaxation stops, often at its first step in the second functional, once it is predicted to gain under 4 meV more in the first or 8 meV in the second, and that gain is counted. One that runs out of steps may have up to 50 meV left. The size correction (after Kumagai and Oba) uses a static permittivity of 13.7, from our DFT code's perturbation theory with r²SCAN. That functional gives this crystal a direct gap of only 0.43 eV, so the permittivity is a rough one, from a coarse k-mesh that avoids the points of high symmetry. Of two sites it is on the one that is lowest at a charge of −1, by 0.04 eV in PBEsol. Its other charges were started only there, and on another site its levels may differ.", "VASP then ran HSE06 on two of the defect's structures and on the perfect cell, with the atoms held. Those are the states that were stable in r²SCAN or might become so, and the hybrid hasn't tested any other charge. The valence-band top is the perfect cell's highest level, moved by r²SCAN's step from its k-point to the true top, and the gap of 0.7 eV is HSE06's by our DFT code.", "As the Fermi level rises through the gap, the defect's charge goes from 0 to −1. (0/−1) is shallow: no deeper state of its hole was found, and a hydrogen-like model with a calculated band mass of 0.48 free-electron masses binds it by roughly 0.035 eV. No positive state was found to be stable in the gap.", "Counting from the valence-band top, the study from r²SCAN+rVV10's energies, in the same gap, has (0/−1) shallow, about 0.035 eV from the valence-band top by a hydrogen-like model.", "At a charge of −1, it has 4 As at 2.55 to 2.58 Å, where In had 4 As at 2.61 to 2.64 Å.", "In HSE06 some of the charge is in a band at a charge of 0, so that state is left out.", "These further numbers aren't settled. A state at a charge of 0 isn't counted, since some of the charge is in a band. If it is counted, then by HSE06's own states, at 0 and −1, (0/−1) lies 0.08 eV above the valence-band top. The energy of so spread a hole depends on the cell. At its one k-point, the perfect crystal's highest filled level lies 0.14 eV below the valence-band top, and the hole gains up to 0.07 eV by exchange with itself.", "The remaining notes are on the crystal's structure and ground state.", "In r²SCAN+rVV10, a gap as narrow as this crystal's is often half the real one, or less."]}, "run_times": {"this_property": ["Our DFT code, r²SCAN single point, 2 runs (16 atoms): 6 s (3×3×3 k-mesh) and 12 s (5×5×5 k-mesh) on 4 vCPUs (AMD EPYC).", "Our DFT code, r²SCAN single point with band energies (16 atoms, 4×4×4 k-mesh, bands at 32 k-points): 15 s on 16 vCPUs (AMD EPYC).", "Our DFT code, r²SCAN single point with band energies, 2 runs (16 atoms, 4×4×4 k-mesh): 10 s (bands at 2 k-points) and 15 s (bands at 4 k-points) on 4 vCPUs (AMD EPYC).", "Our DFT code, HSE06 single point (16 atoms, 4×4×4 k-mesh): 91 s on 16 vCPUs (AMD EPYC).", "Our DFT code, r²SCAN DFPT permittivity and Born charges with their ground state (16 atoms, 3×3×3 k-mesh): 1.9 min on 16 vCPUs (AMD EPYC).", "Our DFT code, r²SCAN DFPT Γ-point phonons with their ground state (16 atoms, 3×3×3 k-mesh): 11 min on 16 vCPUs (AMD EPYC).", "pydefect, finite-size charge corrections, 7 runs: 2 to 3 s each on 4 vCPUs (AMD EPYC), summing to 19 s.", "Its runs, timed or not, include those on the perfect crystal, and the semilocal search for the defect's structures."]}}